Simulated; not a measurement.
{"formula": "CaAu2Ga2", "space_group": "I4/mmm", "property": "Mössbauer parameters", "of": {"nucleus": "197Au"}, "method": {"name": "r²SCAN", "program": "dft", "known_error": "Those of linear gold(I) were 11 to 38% too small, and those of square-planar gold(III) up to 1.9 mm/s off, most of all where the measured one is near zero."}, "notes": ["Spin–orbit coupling is left out, which can move the gradients at and beside Au. In our tests it moved some heavy elements' by next to nothing, and Bi's in Bi₂Se₃ by over half.", "The line was fitted to shifts from −1.47 to +2.45 mm/s, so one outside that range may be further off."], "caution": "The crystal's structure or ground state is in some doubt; see the notes after the results.", "values": {"sites": {"Au": {"isomer_shift_mm_per_s": null, "quadrupole_splitting_mm_per_s": -1.2, "Vzz_1e21_V_per_m2": -11.3, "asymmetry": 0, "Vzz_axis": "along c (towards a neighbouring Au)"}}}, "structure": {"cell": {"a": 4.209, "c": 11.562}, "sites": [["Ca", "2a", 0, 0, 0], ["Au", "4e", 0, 0, 0.3818], ["Ga", "4d", 0, 0.5, 0.25]], "relaxed_in": "r²SCAN", "starting_structure": "a calculated one from the Open Quantum Materials Database"}, "ground_state": {"method": "r²SCAN", "program": "dft", "energy_above_hull_meV_per_atom": 28, "magnetic_order": "none"}, "notes_on_the_results": {"notes": ["The parameters are for atoms at rest. Velocities are for the γ ray of 77.3 keV. The splitting has the sign of eQVzz, for the ground level's tabulated quadrupole moment Q of +547 mb (Stone, IAEA, INDC(NDS)-0833, 2021).", "At Au the isomer shift comes out as +4.64 mm/s.", "By Löwdin's projections in the DFT code, Au's d orbitals hold 9.59 electrons, and dxy + dx²−y² − (dxz + dyz)/2 − dz² is −0.02, with z along the axis of Vzz. These counts move charge from anions to cations, so they compare only between sites with like neighbours, and to about 0.03 electron. A positive imbalance makes Vzz more positive, but uneven p orbitals, which aren't counted, often outweigh it.", "The isomer shift is against a source in Pt, from the density at the nucleus by a straight line that is fitted to the measured shifts of 12 sites. It misses those by nearly a fifth of their range, so the shift isn't given as a value.", "The remaining notes are on the crystal's structure and ground state.", "The crystal lies 28 meV per atom above another structure of this formula, one built by analogy with a form of SrAu₂Ga₂, in space group P4/nmm."]}, "run_times": {"this_property": ["r²SCAN single point with electric field gradients (5 atoms, 4,000 k-points): 32 s on 4 vCPUs (Intel Xeon).", "r²SCAN single point with electric field gradients on a coarser k-mesh as a check (5 atoms, 1,944 k-points): 27 s on 4 vCPUs (Intel Xeon).", "r²SCAN single point (5 atoms, 864 k-points): 13 s on 4 vCPUs (AMD EPYC).", "Together these used 4.8 vCPU-minutes."]}}